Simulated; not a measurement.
{"formula": "CuVO4", "space_group": "Imma", "property": "Seebeck coefficient against doping and temperature", "of": {"carriers": "electrons"}, "method": {"name": "Boltzmann equation at a constant relaxation time, on r²SCAN's bands with spin–orbit coupling and without rVV10", "program": "The DFT code and BoltzTraP2 26.3.1", "known_error": "In our tests on 18 doped crystals with gaps under 1 eV in r²SCAN, it missed 76 measured coefficients by 24 μV/K in the median, and nine in ten by under 100."}, "notes": ["BoltzTraP2 interpolated the bands from 289 k-points that symmetry leaves distinct, and misses further points near the edges by about 1 meV.", "The undoped values hang on the gap, and the coefficient above all on the assumption that electrons and holes have the same relaxation time. At 300 K they hold only for a perfect crystal, since a real one's defects can outnumber so few carriers.", "Each mass is that of one parabolic band with as many electrons and the same conductivity or Seebeck coefficient. Those are of the electrons alone, and count the undoped crystal's own among them.", "While one sign of carrier conducts, the coefficient depends on how the relaxation time changes with energy, and not on its length. The second set of values has scattering in proportion to the density of states, which in doped crystals missed measurements by more, nearly always falling short, and sometimes had the wrong sign.", "Doping only moves the Fermi level in the static crystal's bands, which is crude at 10²¹ per cm³. Phonon drag and polarons are left out, and whether the crystal can be so doped or so heated isn't calculated."], "caution": "Some of these results are doubtful; see the notes after them.", "values": {"net_doping_per_cm3": [1e+18, 1e+19, 1e+20, 1e+21], "seebeck_coefficient_microvolt_per_K": {"300 K": [-750, -558, -359, -160], "600 K": [73, -135, -388, -204], "900 K": [71, 52, -129, -221]}, "seebeck_coefficient_with_scattering_by_density_of_states_microvolt_per_K": {"300 K": [-732, -557, -359, -165], "600 K": [270, 113, -362, -204], "900 K": [175, 163, 7, -210]}, "seebeck_coefficient_by_axis_microvolt_per_K": {"a": {"300 K": [-789, -602, -403, -200], "600 K": [175, -36, -414, -237], "900 K": [125, 106, -93, -258]}, "b": {"300 K": [-745, -552, -353, -154], "600 K": [39, -165, -382, -197], "900 K": [49, 30, -143, -210]}, "c": {"300 K": [-709, -519, -321, -128], "600 K": [135, -53, -350, -172], "900 K": [196, 179, -6, -184]}}, "conductivity_over_relaxation_time_1e18_per_ohm_m_s": {"300 K": [0.0096, 0.096, 0.96, 9.3], "600 K": [0.22, 0.22, 0.89, 8.5], "900 K": [1.5, 1.5, 1.6, 7.6]}, "conductivity_over_relaxation_time_by_axis_1e18_per_ohm_m_s": {"a": {"300 K": [0.0038, 0.038, 0.39, 4.4], "600 K": [0.16, 0.15, 0.5, 5.1], "900 K": [1.2, 1.2, 1.1, 5.2]}, "b": {"300 K": [0.024, 0.24, 2.4, 23], "600 K": [0.49, 0.51, 2.1, 20], "900 K": [3.2, 3.2, 3.5, 17]}, "c": {"300 K": [0.00059, 0.0058, 0.057, 0.47], "600 K": [0.012, 0.012, 0.041, 0.35], "900 K": [0.077, 0.075, 0.072, 0.28]}}, "undoped_seebeck_coefficient_microvolt_per_K": {"300 K": 152, "600 K": 96, "900 K": 74}, "undoped_seebeck_coefficient_with_scattering_by_density_of_states_microvolt_per_K": {"300 K": 606, "600 K": 282, "900 K": 177}, "undoped_seebeck_coefficient_by_axis_microvolt_per_K": {"a": {"300 K": 443, "600 K": 196, "900 K": 127}, "b": {"300 K": 61, "600 K": 62, "900 K": 51}, "c": {"300 K": 338, "600 K": 154, "900 K": 198}}, "undoped_conductivity_over_relaxation_time_1e18_per_ohm_m_s": {"300 K": 0.0011, "600 K": 0.22, "900 K": 1.5}, "undoped_conductivity_over_relaxation_time_by_axis_1e18_per_ohm_m_s": {"a": {"300 K": 0.00069, "600 K": 0.16, "900 K": 1.2}, "b": {"300 K": 0.0024, "600 K": 0.49, "900 K": 3.2}, "c": {"300 K": 8.8e-05, "600 K": 0.012, "900 K": 0.077}}, "undoped_carriers_of_each_sign_per_cm3": {"300 K": 4.3e+16, "600 K": 9.8e+18, "900 K": 7.6e+19}, "fermi_level_above_the_conduction_band_bottom_eV": {"300 K": [-0.17, -0.11, -0.05, 0.02], "600 K": [-0.27, -0.24, -0.15, -0.01], "900 K": [-0.28, -0.27, -0.23, -0.06]}, "conductivity_mass_in_electron_masses": {"300 K": [2.9, 2.9, 2.9, 3.0], "600 K": [3.2, 3.2, 3.2, 3.3], "900 K": [3.6, 3.6, 3.7, 3.8]}, "seebeck_mass_in_electron_masses": {"300 K": [7.6, 7.6, 7.6, 6.7], "600 K": [5.5, 5.5, 5.4, 5.0], "900 K": [4.3, 4.3, 4.3, 4.1]}, "highest_power_factor_over_relaxation_time_1e10_W_per_m_K2_s": {"300 K": 24, "600 K": 36, "900 K": 37}, "doping_at_that_power_factor_per_cm3": {"300 K": 8e+20, "600 K": 1e+21, "900 K": 1e+21}, "seebeck_coefficient_at_that_power_factor_microvolt_per_K": {"300 K": -177, "600 K": -204, "900 K": -221}, "gap_of_these_bands_eV": 0.46}, "structure": {"cell": {"a": 5.588, "b": 6.104, "c": 7.448}, "sites": [["Cu", "4c", 0.25, 0.25, 0.25], ["V", "4e", 0, 0.25, 0.711], ["O", "8h", 0, 0.057, 0.2327], ["O", "8i", 0.2406, 0.25, 0.5796]], "relaxed_in": "r²SCAN+rVV10", "starting_structure": "a calculated one from the Alexandria database"}, "ground_state": {"method": "r²SCAN+rVV10", "program": "dft", "energy_above_hull_meV_per_atom": 83, "magnetic_order": "none"}, "notes_on_the_results": {"notes": ["The undoped crystal's own electrons and holes change the coefficient by 10 μV/K or more up to 10²⁰ per cm³ at 600 K and up to 10²⁰ at 900 K, and the second set's often at heavier doping and lower temperature too. Those values, of which some even have their sign reversed, hang on the gap, and on giving electrons and holes the same relaxation time. r²SCAN usually makes a gap too narrow. HSE06 gives these bands a gap of 1.88 eV.", "The bands have a gap of 0.46 eV, against a gap of 0.46 eV without spin–orbit coupling.", "Within 0.3 eV of their bottom, the conduction bands have minima at a point near k = (0.02, 0.55, 0) (2 valleys). Here k is in the reciprocal axes of the conventional cell. Valleys with a barrier of under 15 meV between them count as one.", "The values without an axis are for grains of all orientations side by side. It can conduct under 5% as well along c as it does at best, so the coefficient there is of little use, and a few carriers of the other sign can set it.", "The highest power factor is sought among the dopings of 10¹⁷ to 10²¹ per cm³ that give the coefficient the carriers' own sign, and leave the Fermi level within 0.5 eV of the gap. At 600 and 900 K it is still rising at one of those limits.", "The remaining notes are on the crystal's structure and ground state.", "Learned potentials relaxed some other structures of this formula and put them higher, and DFT didn't calculate them, so one may still be lower.", "In r²SCAN+rVV10, a gap as narrow as this crystal's is often half the real one, or less."]}, "run_times": {"this_property": ["r²SCAN single point, 2 runs (12 atoms): 6 s (4×4×4 k-mesh) and 10 s (288 k-points) on 4 vCPUs (AMD EPYC).", "r²SCAN single point with band energies (12 atoms, 192 k-points, bands at 177 k-points): 8 s on 16 vCPUs (AMD EPYC).", "r²SCAN single point with band energies, 2 runs (12 atoms, 192 k-points): 8 s (bands at 10 k-points) and 9 s (bands at 14 k-points) on 4 vCPUs (AMD EPYC).", "r²SCAN+SOC single point with band energies, 3 runs (12 atoms, 144 k-points): from 11 s (bands at 26 k-points) to 30 s (bands at 245 k-points) on 16 vCPUs (AMD EPYC), summing to 55 s.", "BoltzTraP2, band interpolation and Boltzmann transport (12 atoms, 8 bands, 289 irreducible k-points): 6 s on 4 vCPUs (Intel Xeon).", "BoltzTraP2, band interpolation and search for valleys (12 atoms, 8 bands, 289 irreducible k-points): 3 s on 4 vCPUs (Intel Xeon).", "Together these used 20 vCPU-minutes."]}}